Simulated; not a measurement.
{"formula": "La5Ge2C2", "space_group": "Pbam", "property": "surface energy and work function", "of": {"face": "(1 0 0)", "termination": "La, with La at 0.10 Å and GeC at 1.11 Å beneath it as cut"}, "method": {"name": "r²SCAN on a slab", "program": "dft", "known_error": "In our r²SCAN tests on four faces of Fe and Ni, work functions were 0.25 to 1.0 eV too low, and Fe's mean surface energy matched measurement; other magnets' are untested."}, "notes": ["The slab was started in the crystal's magnetic order, and no other was tried at the face.", "The surface stress is rough: in our test on one face of a metal, it went from 0.8 to 1.9 N/m with the mesh and the thickness.", "The slab is bare and stoichiometric. A learned potential (PET-OMat) chose its cut and starting positions, from which r²SCAN relaxed it. A reconstruction may have been missed, and no other thickness was tried.", "The remaining notes are on the crystal's structure and ground state.", "r²SCAN can give a metal moments that are too large, or that the real one lacks, and can choose the wrong order."], "caution": "The crystal's structure or ground state is in some doubt; see the notes after the results.", "structure": {"cell": {"a": 8.242, "b": 12.995, "c": 4.321}, "sites": [["La", "2a", 0, 0, 0], ["La", "4g", 0.1768, 0.289, 0], ["La", "4h", 0.1648, 0.5623, 0.5], ["Ge", "4h", 0.0417, 0.8281, 0.5], ["C", "4g", 0.0422, 0.4542, 0]], "relaxed_in": "r²SCAN", "starting_structure": "a measured one from the Crystallography Open Database", "slab": {"atoms": 36, "thickness_A": 16.5, "surface_cell": {"a": 4.32, "b": 12.99, "gamma": 90.0}}}, "values": {"surface_energy_J_per_m2": 0.71, "work_function_eV": 2.6, "tensile_surface_stress_averaged_over_directions_N_per_m": 1.5, "outer_atoms_move_out_from_slab_middle_A": {"La": -0.11}}, "ground_state": {"method": "r²SCAN", "program": "dft", "energy_above_hull_meV_per_atom": 0, "magnetic_order": "antiferromagnetic"}, "notes_on_the_results": {"notes": ["The cut breaks 17.8 La–La (3.60 to 3.88 Å) and 10.7 La–Ge (3.21 to 3.42 Å) bonds per nm², besides 3.6 La–Ge (3.89 Å) contacts, for the two new faces together.", "The remaining notes are on the crystal's structure and ground state.", "Its volume ends 6% smaller and its cell's a ends 7% shorter than in the measured structure from which it began, which is beyond the usual error."]}, "run_times": {"this_property": ["The learned potential PET-OMat, first guess at the structure, which DFT may not use (18 atoms): 11 s on 4 vCPUs (AMD EPYC).", "The learned potential PET-OMat, screening and relaxations of candidate slabs, 4 runs: from 47 s (at most 96 atoms, 1 face) to 4.8 min (at most 96 atoms, 14 faces) on 16 vCPUs (Intel Xeon), summing to 10 min.", "r²SCAN relaxation in a fixed cell, 4 runs (spin-polarised, cell with vacuum): from 3.7 min (18 atoms, 45 k-points, 7 steps) to 19 min (36 atoms, 27 k-points, 9 steps) on 16 vCPUs, summing to 37 min.", "r²SCAN single point, 7 runs (spin-polarised): from 2.6 min (18 atoms, 455 k-points) to 18 min (36 atoms, 52 k-points, cell with vacuum) on 16 vCPUs (Intel Xeon), summing to 55 min.", "Together these used 27 vCPU-hours.", "These runs were for 4 cuts of its faces together."]}}